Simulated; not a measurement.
{"molecule": "ZrOBr", "what": "The cross section and rate for the ionisation of bromooxozirconium by electrons, with its polarisability, in the gas", "formula": "BrOZr", "about": "Each species is calculated as one molecule in vacuum, in its lowest form found. Molecules are chosen to fill series, and some have never been made.", "series": ["The ions of MOBr, in the gas", "The ions of Zr(O)X, in the gas", "The ions of ZrOBrₙ, in the gas"], "method": {"structure": "The lowest form found of the neutral, a doublet, from starts that the learned potential OrbMol-v2 proposed. It was relaxed in ωB97X-D3(BJ), in PySCF.", "cross_section": "The binary-encounter-Bethe (BEB) model of Kim and Rudd (Phys. Rev. A 50, 3954), a formula with no fitted constant, on the binding and kinetic energies of Hartree–Fock orbitals from PySCF 2.15.1. Those are in def2-TZVP. The level with the largest share (100%) of the orbital that ωB97X-D3(BJ)'s ion lacks is moved to ωB97M-V's vertical ionisation energy, as is any that lies above that, and the others keep Hartree–Fock's energies, which are often too deep. The rates depend strongly on those levels, so they're rougher than the peak. It's the total over all the ions that a collision gives, but leaves out excitation followed by autoionisation. Orbitals of like energies are listed together. Atoms beyond Ne have that basis uncontracted, and SBKJC core potentials, after Huo and Kim (Chem. Phys. Lett. 319, 576). Ionisation from those cores is left out.", "on_G₀W₀'s_levels": "The same sum, on ωB97X-D3(BJ)'s orbitals in that basis, with their binding energies from PySCF's G₀W₀ (density-fitted, by analytic continuation), and with no level moved. Each estimates a band of the photoelectron spectrum, without spin–orbit coupling, though beyond about 20 eV a real band often breaks up into satellites. Levels that DFT puts deeper than 40 eV only keep DFT's energies, and are marked so. A level's make-up is Löwdin's, in the free atoms' orbitals. Each spin has levels of its own, which only roughly stand for the ion's multiplets.", "dipole_and_polarisability": "ωB97M-V without its VV10 term, in PySCF, with all electrons in x2c-TZVPPall and diffuse functions. The polarisability is the electronic part alone, from the dipole in small static fields."}, "checks_against_measurements": ["On 1 measured peak cross section of a transition metal's compound, BEB on Hartree–Fock's levels is off by 0.30 Å² (2.0%), but that is too few to judge. BEB on G₀W₀'s levels is off by 9.7%.", "The rates, and the cross sections away from the peak, aren't checked.", "On 23 measured first photoelectron bands of transition metals' compounds (mostly closed shells), G₀W₀ is off by a mean of 0.25 eV (2.6%) and at most 0.7 eV, which passes the limit of 5% that was set beforehand. Their deeper levels aren't checked.", "On 16 measured polarisabilities (of hydrides, halides, three metallocenes and OsO4), ωB97M-V is off by a mean of 0.31 Å³ (3.6%), which passes the limit of 6% that was set beforehand, as do its trends. It had no case like this one, so this counts as unchecked."], "vertical_ionisation_energy_eV": {"ωB97M-V": 7.19, "PBE0-D3(BJ)": 7.24, "r²SCAN-D4": 7.22, "B2GP-PLYP-D3(BJ)": 7.12, "CCSD(T)": 7.15}, "Hartree–Fock_orbitals_[binding_eV,kinetic_eV,electrons]": [[7.8, 21.5, 1, "moved to the ionisation energy"], [11.0, 22.0, 2], [11.2, 17.3, 2], [12.0, 28.1, 1], [12.1, 24.4, 1], [12.6, 50.2, 1], [13.1, 52.3, 2], [13.3, 51.4, 1], [13.3, 54.6, 2], [27.1, 14.3, 2], [31.0, 80.0, 2], [41.6, 41.3, 2], [42.5, 40.8, 2], [43.8, 42.4, 2], [69.5, 27.5, 2], [558.6, 794.6, 2]], "BEB_cross_section_Å²": {"8 eV": 0.15, "10 eV": 0.521, "12 eV": 1.06, "15 eV": 2.76, "20 eV": 5.25, "30 eV": 8.01, "50 eV": 9.93, "70 eV": 10.2, "100 eV": 9.75, "200 eV": 7.61, "500 eV": 4.43, "1000 eV": 2.68}, "its_peak": {"eV": 66, "Å²": 10.2}, "BEB_rate_coefficient_for_Maxwellian_electrons_m³_per_s": {"kT = 2 eV": {"value": 7e-16, "with_the_methods'_highest_and_lowest_ionisation_energies": [6.8e-16, 7.3e-16]}, "kT = 3 eV": {"value": 4e-15, "with_the_methods'_highest_and_lowest_ionisation_energies": [4e-15, 4.1e-15]}, "kT = 5 eV": {"value": 2e-14, "with_the_methods'_highest_and_lowest_ionisation_energies": [2e-14, 2.1e-14]}, "kT = 10 eV": {"value": 8.7e-14, "with_the_methods'_highest_and_lowest_ionisation_energies": [8.6e-14, 8.7e-14]}}, "on_G₀W₀'s_levels": {"G₀W₀_levels_[binding_eV,kinetic_eV,electrons,make-up]": [[7.2, 23.4, 1, "48% Zr 4d, 44% Zr 5s"], [10.4, 26.5, 2, "82% Br 4p"], [10.7, 17.9, 2, "91% Br 4p"], [11.3, 31.1, 2, "64% Br 4p, 24% O 2p"], [11.7, 54.9, 4, "68% O 2p, 20% Zr 4d"], [12.1, 43.0, 2, "51% O 2p, 24% Zr 4d"], [23.1, 14.8, 2, "91% Br 4s"], [26.0, 82.5, 2, "76% O 2s"], [37.3, 40.9, 3, "99% Zr 4p"], [38.0, 41.2, 3, "91% Zr 4p"], [61.1, 27.6, 2, "97% Zr 4s", "DFT's"], [522.3, 793.9, 2, "100% O 1s", "DFT's"]], "BEB_cross_section_Å²": {"8 eV": 0.145, "10 eV": 0.5, "12 eV": 1.33, "15 eV": 3.42, "20 eV": 6.08, "30 eV": 9.09, "50 eV": 11.2, "70 eV": 11.4, "100 eV": 10.9, "200 eV": 8.47, "500 eV": 4.91, "1000 eV": 2.96}, "its_peak": {"eV": 66, "Å²": 11.5}, "BEB_rate_coefficient_for_Maxwellian_electrons_m³_per_s": {"kT = 2 eV": 8e-16, "kT = 3 eV": 4.8e-15, "kT = 5 eV": 2.4e-14, "kT = 10 eV": 1e-13}, "agreement": "Its first level, at 7.18 eV, is within 1% of ωB97M-V's vertical ionisation energy. Its peak is 12% above that on Hartree–Fock's levels, and its rate at kT = 3 eV is 18% above theirs."}, "in_ωB97M-V": {"dipole_moment_D": 5.42, "mean_polarisability_Å³": "It has no value, since the dipole didn't change linearly with the field."}, "atoms_in_ωB97X-D3(BJ)_Å": "Zr 0.000 0.000 0.000; O 1.582 0.573 -0.354; Br -1.714 0.888 -1.597", "run_times": ["ωB97X-D3(BJ) relaxations of a neutral species, with its vibrations, and its single points in four functionals and with spin–orbit coupling, and its ions at that structure, its Hartree–Fock orbitals and its dipole in small fields, in PySCF (3 atoms): 507 s on 4 vCPUs (AMD EPYC).", "ωB97X-D3(BJ) single points of a neutral and its cation, with the neutral's Hartree–Fock orbitals and G0W0 levels, in PySCF (3 atoms): 49 s on 4 vCPUs (Intel Xeon)."]}